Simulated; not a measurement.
{"formula": "Ni3GeSe5", "space_group": "P2/m", "property": "relaxed structure and formation energy", "method": {"name": "r²SCAN", "program": "dft", "known_error": "On magnetic metals in our tests, it missed measured formation enthalpies by 0.08 eV per atom and volumes by 2% on average. Its competing phases and elements may have used any of our builds. Put on one zero, their energies agreed within 0.13 meV per atom in nine of ten, but about one magnetic run in fifty ended in another state."}, "notes": ["A learned potential took the relaxation's first steps, and DFT finished it. No distortion of lower symmetry was looked for, except any that an order of spins or orbitals brings, so the crystal may be unstable against one.", "The hull is built from a list of measured and predicted phases of these elements, in the same method. Most of those were relaxed by a learned potential and then loosely by DFT, which in a few left the potential's cell as it was.", "In our tests the cohesive energies of 22 transition metals missed by 0.4 eV per atom on average, and a compound carries its elements' errors in proportion.", "The states at the Fermi level are averaged over about 0.1 eV.", "A label such as Ni1 counts that element's sites, in the structure's order.", "The formation energy is relative to ferromagnetic fcc Ni, diamond Ge and trigonal Se.", "Our list of phases has no other structure of this formula, so none was compared.", "Without a U, r²SCAN can turn an insulating sulfide or selenide with moments into a metal, as r²SCAN did GaV₄S₈ in our tests, though most such metals had no gap in HSE06 either.", "r²SCAN can give a metal moments that are too large, or that the real one lacks, and can choose the wrong order."], "caution": "Some of these results are doubtful; see the notes after them.", "structure": {"cell": {"a": 5.904, "b": 3.696, "c": 14.7, "beta": 90.26}, "sites": [["Ni", "1a", 0, 0, 0], ["Ni", "1h", 0.5, 0.5, 0.5], ["Ni", "2m", 0.0123, 0, 0.6659], ["Ni", "2n", 0.4905, 0.5, 0.1663], ["Ge", "2m", 0.3632, 0, 0.2635], ["Se", "2m", 0.3826, 0, 0.932], ["Se", "2m", 0.3871, 0, 0.6015], ["Se", "2n", 0.1218, 0.5, 0.1025], ["Se", "2n", 0.1201, 0.5, 0.4304], ["Se", "2n", 0.142, 0.5, 0.7649]], "relaxed_in": "r²SCAN", "before_relaxation": {"source": "a calculated one from the Alexandria database", "space_group": "P2/m", "cell": {"a": 5.9, "b": 3.695, "c": 14.735, "beta": 90.88}, "sites": [["Ni", "1a", 0, 0, 0], ["Ni", "1h", 0.5, 0.5, 0.5], ["Ni", "2m", 0.0042, 0, 0.6661], ["Ni", "2n", 0.498, 0.5, 0.1656], ["Ge", "2m", 0.3681, 0, 0.263], ["Se", "2m", 0.3737, 0, 0.9301], ["Se", "2m", 0.3758, 0, 0.597], ["Se", "2n", 0.1296, 0.5, 0.0986], ["Se", "2n", 0.1316, 0.5, 0.4257], ["Se", "2n", 0.1356, 0.5, 0.7616]]}}, "values": {"formation_energy_eV_per_atom": -0.288, "energy_above_hull_meV_per_atom": 64, "cohesive_energy_eV_per_atom": 3.67, "band_gap_eV": 0.0, "states_at_fermi_level_per_eV_per_atom": 0.27, "unenhanced_sommerfeld_coefficient_mJ_per_K2_per_mol_of_atoms": 0.65, "density_g_per_cm3": 6.66, "volume_Å3_per_atom": 17.82, "magnetic_order": "antiferromagnetic", "kind_of_order_is_decided_in_this_method": true, "net_moment_μB_per_formula_unit": 0.0, "dimensions_of_bonding": 3, "is_polar": false, "nearest_neighbours_Å": {"Ni–Se": 2.37, "Ni–Ge": 2.45}, "neighbours": {"Ni1 and Ni2": "6 Se at 2.46 to 2.49 Å [NiSe₆ octahedron, angles 83 to 97°]", "Ni3": "5 Se (1 at 2.41, 2 at 2.45 and 2 at 2.47 Å) and 1 Ge at 2.45 Å", "Ni4": "4 Se (1 at 2.37, 1 at 2.39 and 2 at 2.47 Å) and 2 Ge at 2.46 Å [NiSe₄, with angles of 88, 93, 97 and 178°]", "Ge": "3 Ni (1 at 2.45 and 2 at 2.46 Å) and 1 Se at 2.47 Å [3 more Se at 3.25 to 3.32 Å]", "Se1, Se3, Se4 and Se5": "1 Se at 2.43 to 2.50 Å and 3 Ni at 2.37 to 2.49 Å", "Se2": "3 Ni (1 at 2.41 and 2 at 2.47 Å) and 1 Ge at 2.47 Å"}, "shortest_distances_of_other_pairs_Å": {"Ni–Ni": 3.7, "Ge–Ge": 3.7}, "lowest_mixture_of_other_formulas": [{"formula": "Ni3Se4", "space_group": "Fd-3m", "share_of_atoms": 0.667, "formation_energy_eV_per_atom": -0.368, "structure_is_from": "the Materials Project"}, {"formula": "GeSe2", "space_group": "P2_1/c", "share_of_atoms": 0.191, "formation_energy_eV_per_atom": -0.317, "structure_is_from": "the Materials Project"}, {"formula": "NiGeSe", "space_group": "P2_1/c", "share_of_atoms": 0.143, "formation_energy_eV_per_atom": -0.325, "structure_is_from": "OQMD"}], "energy_above_that_mixture_meV_per_atom": 64}, "notes_on_the_results": {"notes": ["Through their 6 Se, Ni1 and Ni2 each share edges with 2 Ni, and corners with 8 Ni (Ni–Se–Ni 119 to 122°). Through its 5 Se, Ni3 shares edges with 2 Ni, and corners with 6 Ni (Ni–Se–Ni 119 to 122°). Through its 4 Se, Ni4 shares corners with 8 Ni (Ni–Se–Ni 97 to 122°). That count leaves out Ge.", "In its magnetic order, a distortion shifts atoms by up to 0.02 Å, which is averaged out in the structure that is given.", "It has no gap, as the valence and conduction bands overlap, by at least 0.38 eV."]}, "run_times": {"relaxation_and_ground_state": ["The learned potential PET-OMat, first guess at the structure, which DFT may not use (18 atoms): 8 s on 4 vCPUs (AMD EPYC).", "r²SCAN single point, 2 runs (18 atoms): 13 s (96 k-points, light settings) and 38 s (30 k-points, spin-polarised) on 4 vCPUs (AMD EPYC).", "r²SCAN single point, 45 runs (spin-polarised): from 16 s (18 atoms, 96 k-points, light settings) to 2.4 min (36 atoms, 168 k-points) on 16 vCPUs, summing to 36 min.", "r²SCAN relaxation, 2 runs (spin-polarised): 89 s (18 atoms, 120 k-points, 7 steps) and 3.3 min (36 atoms, 60 k-points, 5 steps) on 16 vCPUs (Intel Xeon).", "r²SCAN single point, 3 runs (18 atoms, 96 k-points, spin-polarised, light settings): 88 s to 6.1 min each on 16 vCPUs (Intel Xeon), summing to 13 min.", "r²SCAN single point with band energies, 3 runs (36 atoms, 168 k-points, spin-polarised): from 2.9 min (bands at 75 k-points) to 7.5 min (bands at 211 k-points) on 16 vCPUs (Intel Xeon), summing to 15 min.", "Together these used 19 vCPU-hours."]}}